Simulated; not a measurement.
{"formula": "YCoIrB2", "space_group": "I-4m2", "property": "relaxed structure and formation energy", "method": {"name": "r²SCAN", "program": "dft", "known_error": "On alloys and other crystals with few anions or none in our tests, it missed measured formation enthalpies by 0.05 eV per atom and volumes by 1.5% on average. Its competing phases and elements may have used any of our builds. Put on one zero, their energies agreed within 0.13 meV per atom in nine of ten, but about one magnetic run in fifty ended in another state."}, "notes": ["A learned potential took the relaxation's first steps, and DFT finished it. No distortion of lower symmetry was looked for, except any that an order of spins or orbitals brings, so the crystal may be unstable against one.", "The values with spin–orbit coupling rest on a further run, with no atom moved. All the others leave it out.", "The hull is built from a list of measured and predicted phases of these elements, in the same method. Most of those were relaxed by a learned potential and then loosely by DFT, which in a few left the potential's cell as it was.", "In our tests the cohesive energies of 22 transition metals missed by 0.4 eV per atom on average, and a compound carries its elements' errors in proportion.", "The states at the Fermi level are averaged over about 0.1 eV.", "Our list of phases has no other structure of this formula, so none was compared.", "r²SCAN puts the magnetic metals Cr, Fe and Co too low in energy beside many of their compounds, so one that has been made can seem unstable, most of all where that element is among its competing phases. In our tests, the formation energies of CoSb, Co₂P, Zr₂Co, HfCo₂, FeGe, FeSi and Cr₃Si lay about 0.1 to 0.2 eV per atom above measured ones, but those of Pt's alloys with Cr or Fe (CrPt₃, FePt, FePt₃ and Fe₃Pt) lay about as far below."], "structure": {"cell": {"a": 3.689, "c": 9.534}, "sites": [["Y", "2a", 0, 0, 0], ["Co", "2c", 0, 0.5, 0.25], ["Ir", "2d", 0, 0.5, 0.75], ["B", "4e", 0, 0, 0.3514]], "relaxed_in": "r²SCAN", "before_relaxation": {"source": "a calculated one from the Alexandria database", "space_group": "I-4m2", "cell": {"a": 3.703, "c": 9.546}, "sites": [["Y", "2a", 0, 0, 0], ["Co", "2c", 0, 0.5, 0.25], ["Ir", "2d", 0, 0.5, 0.75], ["B", "4e", 0, 0, 0.3548]]}}, "values": {"formation_energy_eV_per_atom": -0.652, "energy_above_hull_meV_per_atom": 31, "cohesive_energy_eV_per_atom": 6.32, "band_gap_eV": 0.0, "states_at_fermi_level_per_eV_per_atom": 0.29, "unenhanced_sommerfeld_coefficient_mJ_per_K2_per_mol_of_atoms": 0.69, "density_g_per_cm3": 9.26, "volume_Å3_per_atom": 12.98, "magnetic_order": "none", "formation_energy_with_spin_orbit_eV_per_atom": -0.65, "band_gap_with_spin_orbit_eV": 0.0, "states_at_fermi_level_with_spin_orbit_per_eV_per_atom": 0.3, "dimensions_of_bonding": 3, "is_polar": false, "nearest_neighbours_Å": {"Co–B": 2.08, "Ir–B": 2.08, "Y–B": 2.97}, "neighbours": {"Y": "8 B at 2.97 Å, 4 Co at 3.01 Å, 4 Ir at 3.01 Å and 4 Y at 3.69 Å [distorted YB₈ cube; 2 more B at 3.35 Å]", "Co": "4 B at 2.08 Å, 4 Ir at 2.61 Å and 4 Y at 3.01 Å [CoB₄ tetrahedron, angles 102 to 125°]", "Ir": "4 B at 2.08 Å, 4 Co at 2.61 Å and 4 Y at 3.01 Å [IrB₄ tetrahedron, angles 102 to 125°]", "B": "2 Co at 2.08 Å, 2 Ir at 2.08 Å and 4 Y at 2.97 Å"}, "shortest_distances_of_other_pairs_Å": {"Co–Co": 3.69, "Ir–Ir": 3.69}, "lowest_mixture_of_other_formulas": [{"formula": "YCo2B2", "space_group": "I4/mmm", "share_of_atoms": 0.5, "formation_energy_eV_per_atom": -0.526, "structure_is_from": "the Materials Project"}, {"formula": "YIr2B2", "space_group": "Fddd", "share_of_atoms": 0.5, "formation_energy_eV_per_atom": -0.841, "structure_is_from": "the Materials Project"}], "energy_above_that_mixture_meV_per_atom": 31}, "notes_on_the_results": {"notes": ["The formation energy is relative to hcp Y (ferromagnetic in r²SCAN, unlike the real metal; the moments lower that metal by about 40 meV per Y atom), ferromagnetic fcc Co (lower in r²SCAN than its usual form), fcc Ir and α-rhombohedral B.", "No lower state came from starting with parallel or opposed spins."]}, "run_times": {"relaxation_and_ground_state": ["The learned potential PET-OMat, first guess at the structure, which DFT may not use (5 atoms): 9 s on 4 vCPUs (AMD EPYC).", "r²SCAN single point, 9 runs: from 7 s (5 atoms, 147 k-points, spin-polarised) to 25 s (10 atoms, 256 k-points, spin-polarised, light settings) on 4 vCPUs (AMD EPYC), summing to 1.8 min.", "r²SCAN single point (10 atoms, 288 k-points, spin-polarised, light settings): 12 s on 16 vCPUs (AMD EPYC).", "r²SCAN relaxation (5 atoms, 576 k-points, 6 steps): 14 s on 4 vCPUs (AMD EPYC).", "r²SCAN single point with band energies (5 atoms, 800 k-points, bands at 284 k-points): 17 s on 4 vCPUs (AMD EPYC).", "r²SCAN single point with density of states (5 atoms, 256 k-points, 2,048-point k-mesh for the density of states): 10 s on 4 vCPUs (AMD EPYC).", "r²SCAN+SOC single point with density of states (5 atoms, 256 k-points, 2,048-point k-mesh for the density of states): 11 s on 16 vCPUs (AMD EPYC).", "Together these used 16 vCPU-minutes."]}}